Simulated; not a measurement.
{"formula": "IrNb3S8", "space_group": "C2/m", "property": "Mössbauer parameters", "of": {"nucleus": "193Ir"}, "method": {"name": "r²SCAN+rVV10", "program": "dft", "known_error": "These runs use's own PAW data, which differ from the ground state's."}, "notes": ["Spin–orbit coupling is left out, which can move the gradients at and beside Ir. In our tests it moved some heavy elements' by next to nothing, and Bi's in Bi₂Se₃ by over half."], "caution": "The crystal's structure or ground state is in some doubt; see the notes after the results.", "structure": {"cell": {"a": 11.604, "b": 6.709, "c": 8.301, "beta": 134.42}, "sites": [["Ir", "2a", 0, 0, 0], ["Nb", "2b", 0, 0.5, 0], ["Nb", "4e", 0.25, 0.25, 0], ["S", "4i", 0.0346, 0, 0.7442], ["S", "4i", 0.4613, 0, 0.2563], ["S", "8j", 0.2087, 0.244, 0.2545]], "relaxed_in": "r²SCAN+rVV10", "starting_structure": "a calculated one from the Materials Project"}, "values": {"sites": {"Ir": {"isomer_shift_mm_per_s": -1.24, "quadrupole_splitting_mm_per_s": -1.85, "Vzz_1e21_V_per_m2": -12.0, "asymmetry": 0.08, "Vzz_axis": "at 51° to its shortest bond (to S)"}}}, "ground_state": {"method": "r²SCAN+rVV10", "program": "dft", "energy_above_hull_meV_per_atom": 101, "magnetic_order": "none"}, "notes_on_the_results": {"notes": ["The parameters are for atoms at rest. Velocities are for the γ ray of 73 keV. The splitting has the sign of eQVzz, for the ground level's tabulated quadrupole moment Q of +751 mb (Stone, IAEA, INDC(NDS)-0833, 2021).", "By Löwdin's projections in the DFT code, Ir's d orbitals hold 7.77 electrons, and dxy + dx²−y² − (dxz + dyz)/2 − dz² is +0.03, with z along the axis of Vzz. These counts move charge from anions to cations, so they compare only between sites with like neighbours, and to about 0.03 electron. A positive imbalance makes Vzz more positive, but uneven p orbitals, which aren't counted, often outweigh it.", "The isomer shift is against Ir metal, from the density at the nucleus by a straight line that is fitted to the measured shifts of 7 sites. So few sites make the known error itself unsure, and five of them are complex ions, which we calculated in salts of our own choice.", "The remaining notes are on the crystal's structure and ground state.", "Another structure of this formula, one built by analogy in space group Cc, lies 47 meV per atom below the crystal."]}, "run_times": {"this_property": ["r²SCAN+rVV10 single point with electric field gradients (12 atoms, 864 k-points): 71 s on 4 vCPUs (Intel Xeon).", "r²SCAN+rVV10 single point with electric field gradients on a coarser k-mesh as a check (12 atoms, 360 k-points): 20 s on 4 vCPUs (Intel Xeon).", "r²SCAN+rVV10 single point (12 atoms, 360 k-points): 25 s on 16 vCPUs (Intel Xeon).", "Together these used 13 vCPU-minutes."]}}